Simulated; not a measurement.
{"formula": "Rb4NpSe5", "space_group": "I4", "property": "Mössbauer parameters", "of": {"nucleus": "237Np"}, "method": {"name": "r²SCAN+rVV10", "program": "dft", "known_error": "In our tests its isomer shifts missed 6 measured ones by 6 mm/s on average, of a range of 92."}, "notes": ["The parameters are for atoms at rest. They are calculated with harder PAW data than usual. Velocities are for the γ ray of 59.54 keV. The coupling is eQVzz, for the ground level's tabulated quadrupole moment Q of +3886 mb (Stone, IAEA, INDC(NDS)-0833, 2021).", "The isomer shift is against NpAl₂, from the density at the nucleus by a straight line that is fitted to the measured shifts of 6 sites. So few sites, of which only one is in a metal, make the known error itself unsure. The one of Np(VI) was missed by 16 mm/s when it was left out of the fit. We haven't compared this nucleus's calculated couplings with measured ones.", "Spin–orbit coupling is left out, which can move the gradients at and beside Np. In our tests it moved some heavy elements' by next to nothing, and Bi's in Bi₂Se₃ by over half.", "The gradients are those of the magnetic state, whose order, uneven filling of the orbitals or slight distortion can give a site a gradient or an asymmetry that the structure's symmetry forbids.", "The remaining notes are on the crystal's structure and ground state.", "A partly filled 5f shell has several states in r²SCAN, and a calculation can end in one that is up to 0.1 eV per atom above the lowest, with another gap and another ranking of the magnetic orders.", "The ground state's moments on neptunium are the spins alone, without the orbital moments that spin–orbit coupling brings. The real moments on neptunium, and their order, may be quite different, or they may vanish.", "r²SCAN puts the filled 5f levels of neptunium too high and the empty ones too low, which can close a gap, and then makes its magnetic order unreliable.", "r²SCAN+rVV10 can give a metal moments that are too large, or that the real one lacks, and can choose the wrong order."], "caution": "The crystal's structure or ground state is in some doubt; see the notes after the results.", "values": {"sites": {"Np": {"isomer_shift_mm_per_s": -18, "quadrupole_coupling_mm_per_s": null}}}, "structure": {"cell": {"a": 10.378, "c": 6.671}, "sites": [["Rb", "8c", 0.0825, 0.3047, 0], ["Np", "2a", 0, 0, 0.4657], ["Se", "2a", 0, 0, 0.0622], ["Se", "8c", 0.0853, 0.2429, 0.502]], "relaxed_in": "r²SCAN+rVV10", "starting_structure": "a calculated one from the Alexandria database"}, "ground_state": {"method": "r²SCAN+rVV10", "program": "dft", "energy_above_hull_meV_per_atom": 144, "magnetic_order": "ferromagnetic", "kind_of_order_is_decided_in_this_method": false}, "notes_on_the_results": {"notes": ["At Np the calculation gives a quadrupole coupling eQVzz of +76.13 mm/s, from Vzz = +38.9 along c (towards a neighbouring Se) and η = 0, with Vzz in 10²¹ V/m².", "No quadrupole coupling is given as a value, since the f shell may be partly filled, and this calculation can't be relied on for which of its orbitals are filled.", "No hyperfine field is given, since at Np it usually comes mostly from the 5f electrons' orbital moment, which needs spin–orbit coupling.", "The remaining notes are on the crystal's structure and ground state.", "The magnetic order is undecided, since the lowest states are too close to rank with confidence."]}, "run_times": {"this_property": ["r²SCAN+rVV10 single point with electric field gradients, 2 runs (10 atoms, spin-polarised, 800 eV cutoff): 11 min (640 k-points) and 36 min (1,215 k-points) on 16 vCPUs (Intel Xeon)."]}}